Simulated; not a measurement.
{"formula": "Ca2NiIr4Ge3", "space_group": "P-4m2", "property": "orbital make-up of the electronic states", "method": {"name": "r²SCAN, with Löwdin's projections of the states", "program": "our DFT code", "known_error": "In our tests on 61 crystals, our DFT code and VASP agreed within 0.05 eV on a centre and 1 point on a share nine times in ten, but another choice of orbitals often changes a share by 10 to 60% of itself, and typically moves a centre by 0.1 eV, or by 0.3 for an early metal's d and 0.7 for a metal's p."}, "notes": ["Our DFT code projects the states on free atoms' orbitals, made orthogonal by Löwdin's method, and our own script averages over energy, so counts and shares are approximate.", "A shell's centre is the mean energy of the middle 80% of its filled states, over all its element's atoms, and its marks are the means around their 10% and 90% points. Its count includes its share of the bonds, so a formally empty shell has one too.", "Energies are from the Fermi level, and states are counted down to −12 eV, or −17 for Ge 4s and Ge 4p. A shell may have gaps between its marks, so its centre is a mean and needn't be a level. Weight in a distant band can pull a mark far out, and the centre too.", "Densities of states are of both spins, and are converged to about 5%, except beside narrow peaks and in dips. Those at the Fermi level are averaged over about 0.1 eV, so beside a steep edge they take in its tail.", "The rest of the states lies in shells that aren't named, such as most elements' outer s, or in no orbital, as between the atoms. Most metals' empty p shells aren't projected on, so their neighbours' counts and shares take in part of that weight.", "The empty d shell of Ca is projected on for the shares, and not for the counts.", "The d shell of Ca is wide enough to take in part of the neighbours' states, so its weight at the Fermi level can be too high.", "These states are calculated without spin–orbit coupling, which would split Ir 5d."], "caution": "The crystal's structure or ground state is in some doubt; see the notes after the results.", "values": {"filled_shells": {"Ni 3d": {"electrons_per_atom": 8.8, "centre_eV": -1.83, "lower_mark_eV": -3.6, "upper_mark_eV": -0.5}, "Ir 5d": {"electrons_per_atom": 8.2, "centre_eV": -2.9, "lower_mark_eV": -5.1, "upper_mark_eV": -1.0}, "Ge 4s": {"electrons_per_atom": 1.5, "centre_eV": -9.59, "lower_mark_eV": -10.7, "upper_mark_eV": -4.2}, "Ge 4p": {"electrons_per_atom": 3.0, "centre_eV": -4.13, "lower_mark_eV": -6.0, "upper_mark_eV": -1.1}}, "states_at_the_fermi_level_per_eV_per_atom": 0.4, "mean_states_per_eV_per_atom_in_ranges_from_the_fermi_level": {"−1.5 to 0 eV": 0.85, "−0.3 to 0 eV": 0.54, "0 to 0.3 eV": 0.4, "0 to 1.5 eV": 0.41}, "shares_at_the_fermi_level_percent": {"Ir 5d": 38, "Ni 3d": 24, "Ge 4p": 16, "Ca 3d": 10, "Ge 4s": 4, "the rest": 9}, "states_at_the_fermi_level_per_eV_per_atom_of_its_element": {"Ca 3d": 0.2, "Ni 3d": 0.95, "Ir 5d": 0.38, "Ge 4s": 0.05, "Ge 4p": 0.21}}, "structure": {"cell": {"a": 4.148, "c": 10.151}, "sites": [["Ca", "2g", 0, 0.5, 0.2471], ["Ni", "1a", 0, 0, 0], ["Ir", "1c", 0.5, 0.5, 0.5], ["Ir", "1d", 0, 0, 0.5], ["Ir", "2g", 0, 0.5, 0.8708], ["Ge", "1b", 0.5, 0.5, 0], ["Ge", "2g", 0, 0.5, 0.6317]], "relaxed_in": "r²SCAN", "starting_structure": "a calculated one from the Alexandria database"}, "ground_state": {"method": "r²SCAN", "program": "our DFT code", "energy_above_hull_meV_per_atom": 37, "magnetic_order": "ferromagnetic", "kind_of_order_is_decided_in_this_method": false}, "notes_on_the_results": {"notes": ["Within 1.5 eV of the Fermi level the density of states, per eV and atom and averaged over about 0.1 eV, is highest (1.12) at −1.40 eV. Within 1.5 eV of the Fermi level it is lowest (0.31) at +1.25 eV.", "The remaining notes are on the crystal's structure and ground state.", "The magnetic order is undecided, since the lowest states are too close to rank with confidence. DFT often gives a metal weak moments that the real one lacks, so this one's may not be real."]}, "run_times": {"this_property": ["Our DFT code, r²SCAN single point with density of states, 2 runs (10 atoms, 324 k-points, 1,792-point k-mesh for the density of states, spin-polarised): 73 to 89 s each on 16 vCPUs (AMD EPYC).", "Of these, the runs added for the analysis of the shells (methods run: r²SCAN) used 24 vCPU-minutes.", "Of these, the runs added for the analysis of the Fermi level (methods run: r²SCAN) used 19 vCPU-minutes.", "A calculation may also rest on runs that weren't added for it."]}}